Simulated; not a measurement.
{"formula": "MoFeGe", "space_group": "F-43m", "property": "orbital make-up of the electronic states", "method": {"name": "r²SCAN, with Löwdin's projections of the states", "program": "our DFT code", "known_error": "In our tests on 61 crystals, our DFT code and VASP agreed within 0.05 eV on a centre and 1 point on a share nine times in ten, but another choice of orbitals often changes a share by 10 to 60% of itself, and typically moves a centre by 0.1 eV, or by 0.3 for an early metal's d and 0.7 for a metal's p."}, "notes": ["Our DFT code projects the states on free atoms' orbitals, made orthogonal by Löwdin's method, and our own script averages over energy, so counts and shares are approximate.", "A shell's centre is the mean energy of the middle 80% of its filled states, over all its element's atoms, and its marks are the means around their 10% and 90% points. Its count includes its share of the bonds, so a formally empty shell has one too.", "Energies are from the valence-band top, and states are counted down to −12 eV, or −17 for Mo 4d, Ge 4s and Ge 4p. A shell may have gaps between its marks, so its centre is a mean and needn't be a level. Weight in a distant band can pull a mark far out, and the centre too.", "The shares of the highest filled and the lowest empty state are means over any states that are degenerate with them. Those within 0.3 eV can differ, since a flatter band nearby can outweigh that state.", "The rest of the states lies in shells that aren't named, such as most elements' outer s, or in no orbital, as between the atoms. Most metals' empty p shells aren't projected on, so their neighbours' counts and shares take in part of that weight.", "The remaining notes are on the crystal's structure and ground state.", "r²SCAN puts the magnetic metals Cr, Fe and Co too low in energy beside many of their compounds, so one that has been made can seem unstable, most of all where that element is among its competing phases.", "In an intermetallic compound, boride, carbide or silicide of a transition metal, the gap in r²SCAN can be too wide as well as too narrow."], "values": {"filled_shells": {"Mo 4d": {"electrons_per_atom": 5.2, "centre_eV": -2.52, "lower_mark_eV": -5.2, "upper_mark_eV": -1.0}, "Fe 3d": {"electrons_per_atom": 7.0, "centre_eV": -1.72, "lower_mark_eV": -3.8, "upper_mark_eV": -0.5}, "Ge 4s": {"electrons_per_atom": 1.3, "centre_eV": -9.29, "lower_mark_eV": -10.2, "upper_mark_eV": -6.0}, "Ge 4p": {"electrons_per_atom": 3.0, "centre_eV": -3.35, "lower_mark_eV": -5.1, "upper_mark_eV": -0.9}}, "shares_within_0.3_eV_of_the_valence_band_top_percent": {"Fe 3d": 67, "Mo 4d": 18, "Ge 4p": 9, "the rest": 5}, "shares_within_0.3_eV_of_the_conduction_band_bottom_percent": {"Mo 4d": 85, "Ge 4p": 7, "Fe 3d": 5, "the rest": 2}, "shares_of_the_highest_filled_state_percent": {"Fe 3d": 71, "Mo 4d": 18, "Ge 4p": 5, "the rest": 6}, "shares_of_the_lowest_empty_state_percent": {"Mo 4d": 99, "the rest": 1}}, "structure": {"cell": {"a": 5.581}, "sites": [["Mo", "4a", 0, 0, 0], ["Fe", "4c", 0.25, 0.25, 0.25], ["Ge", "4b", 0.5, 0.5, 0.5]], "relaxed_in": "r²SCAN", "starting_structure": "a calculated one from the Alexandria database"}, "ground_state": {"method": "r²SCAN", "program": "our DFT code", "energy_above_hull_meV_per_atom": 70, "magnetic_order": "none"}, "run_times": {"this_property": ["Our DFT code, r²SCAN single point with density of states (3 atoms, 9×9×9 k-mesh, 17×17×17 k-mesh for the density of states): 10 s on 4 vCPUs (AMD EPYC)."]}}